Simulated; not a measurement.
{"formula": "LaBiOTe2", "space_group": "P4/nmm", "property": "one free layer's structure and bands, and the energy to peel it off the crystal", "method": {"name": "r²SCAN+rVV10, with HSE06 for the gap that is marked so", "program": "dft", "known_error": "In our tests its exfoliation energies lay within the wide scatter of measurements for three crystals and 35% under the one measurement for a fourth, the gaps of 11 monolayers were on average a fifth narrower than tunnelling spectra give on a substrate (which itself narrows them), and the ionisation energies of three dichalcogenides were within 0.15 eV of the usual values on a substrate, so that with the narrow gaps their affinities came out 0.4 to 0.6 eV too large, while wide-gap BN's ionisation energy was 1.5 eV too small. Those tests were all without HSE06."}, "notes": ["The layer's other figures leave out spin–orbit coupling.", "The layer was relaxed with about 14 Å of vacuum between its images, keeping its symmetry, and wasn't tested for distortions or unstable vibrations. Its cell is converged to about 0.3% by its stress, with any steps made between relaxations in fixed cells.", "The space group and the ground state are the bulk crystal's, as are the sizes of the errors in the later notes, though their warnings about the method hold for the layer too.", "The remaining notes are on the crystal's structure and ground state.", "The ground state's two gaps alone don't show whether spin–orbit coupling has inverted the bands.", "Without spin–orbit coupling, the gap in r²SCAN+rVV10 of a compound of Pb, Bi or Po can be far wider than the real one, as it is in PbTe and Bi₂Te₃.", "With spin–orbit coupling a gap in r²SCAN+rVV10 is usually too narrow, unless the bands are inverted, so it needn't be nearer the real one than the gap without."], "caution": "Some of these results are doubtful; see the notes after them.", "values": {"exfoliation_energy_meV_per_Å2": 30.3, "exfoliation_energy_meV_per_atom": 56, "layer_band_gap_eV": 0.8, "layer_gap_is_direct": null, "layer_least_direct_gap_eV": 0.88, "layer_least_direct_gap_at": "X", "layer_band_gap_hse06_eV": 0.96, "layer_band_gap_with_spin_orbit_eV": 0.31, "layer_ionisation_energy_eV": 5.32, "layer_electron_affinity_eV": 4.52, "layer_magnetic_order": "none", "layer_thickness_between_outermost_nuclei_Å": 13.06, "layer_strain_when_freed_percent": -0.6, "layer_spacing_in_the_crystal_Å": 15.83, "shortest_contact_between_layers_Å": 3.68}, "structure": {"free_layer": {"layer_group_in_its_standard_setting": "p4/nmm", "cell": {"a": 4.257, "b": 4.257, "gamma": 90.0}, "columns": ["element", "x", "y", "height_Å"], "atoms": [["La", 0.5, 0.5, -1.155], ["La", 0.0, 0.0, 1.155], ["Bi", 0.0, 0.0, -5.747], ["Bi", 0.5, 0.5, 5.747], ["O", 0.0, 0.5, 0.0], ["O", 0.5, 0.0, 0.0], ["Te", 0.5, 0.5, -6.531], ["Te", 0.0, 0.0, -2.909], ["Te", 0.5, 0.5, 2.909], ["Te", 0.0, 0.0, 6.531]], "relaxed_in": "r²SCAN+rVV10"}, "bulk_crystal": {"origin_choice": 2, "cell": {"a": 4.283, "c": 15.827}, "sites": [["La", "2c", 0.25, 0.25, 0.0721], ["Bi", "2c", 0.25, 0.25, 0.6375], ["O", "2a", 0.75, 0.25, 0], ["Te", "2c", 0.25, 0.25, 0.4049], ["Te", "2c", 0.25, 0.25, 0.8173]], "relaxed_in": "r²SCAN+rVV10", "starting_structure": "a calculated one from the Alexandria database"}}, "ground_state": {"method": "r²SCAN+rVV10", "program": "dft", "energy_above_hull_meV_per_atom": 66, "magnetic_order": "none"}, "notes_on_the_results": {"notes": ["The layer's gap comes out indirect, with its valence top at a point 0.4 of the way from Γ to M and its conduction bottom at X, but by under 0.1 eV, too little for the method to settle.", "In HSE06, by the DFT code, at the same positions and without spin–orbit coupling, the layer's gap is 0.96 eV, direct or nearly so. The crystal's gap in HSE06 is 0.92 eV.", "In the DFT code's r²SCAN+rVV10, the layer's gap is 0.31 eV with spin–orbit coupling and 0.79 eV without. The gaps alone don't show whether it has inverted the bands.", "The shortest contact between the crystal's layers is Bi–Te, which may be partly a chemical bond, unlike those in the van der Waals crystals of our tests."]}, "run_times": {"this_property": ["r²SCAN+rVV10 single point, 9 runs (10 atoms): from 12 s (32 k-points, cell with vacuum) to 31 s (192 k-points) on 4 vCPUs (AMD EPYC), summing to 3.1 min.", "r²SCAN+rVV10 single point (10 atoms, 192 k-points): 11 s on 16 vCPUs (AMD EPYC).", "r²SCAN+rVV10 relaxation in a fixed cell, 3 runs (10 atoms, 64 k-points, cell with vacuum, 6 steps): 8 to 11 s each on 16 vCPUs (AMD EPYC), summing to 30 s.", "r²SCAN+rVV10 single point with band energies, 4 runs (10 atoms): from 9 s (50 k-points, bands at 34 k-points) to 13 s (64 k-points, bands at 60 k-points, cell with vacuum) on 16 vCPUs, summing to 46 s.", "r²SCAN+rVV10 single point with band energies, 2 runs (10 atoms, bands at 12 k-points): 15 s (50 k-points) and 18 s (64 k-points, cell with vacuum) on 4 vCPUs (AMD EPYC).", "HSE06 single point with band energies, 2 runs (10 atoms, bands at 5 k-points): 25 s (50 k-points) and 34 s (49 k-points, cell with vacuum) on 16 vCPUs (AMD EPYC).", "r²SCAN+rVV10+SOC single point with band energies, 2 runs (10 atoms, 32 k-points, cell with vacuum): 14 s (with a search for the band edges over many further k-points) and 16 s (bands at 12 k-points) on 16 vCPUs (AMD EPYC).", "Together these used 62 vCPU-minutes."]}}